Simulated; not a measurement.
{"formula": "Co7Ni9", "space_group": "Pm-3m", "property": "optical response and colour of a metal", "method": {"name": "r²SCAN", "program": "dft", "known_error": "In our tests on 21 metals, its reflectance near 633 nm missed the measured one by 4 percentage points in the median, but by 19 to 28 in copper, TiN and AuAl₂, and in an earlier test by 38 in VN."}, "notes": ["The spectrum is that of independent particles, without local fields or spin–orbit coupling. The free electrons' damping isn't calculated, but taken as 0.1 eV. The transitions between bands are smeared by 0.1 eV, and their lifetimes, which would smooth peaks and dips, are left out.", "A reflectance is a flat surface's at normal incidence, and the colour is that of its mirror reflection in daylight. They and ε are means over polarisations. The film is free-standing and has that mean ε, and the sunlight is AM1.5G. The sphere is far smaller than the wavelength, and a value for a range is a mean over photon energy. The dip is the lowest clear local minimum from 390 to 750 nm, and its place is only rough.", "These are the figures of the magnetic order that is given, and can change much with that order. The plasma energy and colour can be far off if the moments are false.", "The lowest plasmon is taken as the first energy at which ε₁ rises through zero with an ε₂ under 2, or under 5 if that zero is sharp.", "The remaining notes are on the crystal's structure and ground state.", "r²SCAN puts the magnetic metals Cr, Fe and Co too low in energy beside many of their compounds, so one that has been made can seem unstable, most of all where that element is among its competing phases.", "r²SCAN can give a metal moments that are too large, or that the real one lacks, and can choose the wrong order."], "structure": {"cell": {"a": 5.596}, "sites": [["Co", "1a", 0, 0, 0], ["Co", "3c", 0, 0.5, 0.5], ["Co", "3d", 0.5, 0, 0], ["Ni", "1b", 0.5, 0.5, 0.5], ["Ni", "8g", 0.2489, 0.2489, 0.2489]], "relaxed_in": "r²SCAN", "starting_structure": "a guess, made by putting other elements into another crystal's structure, and relaxing or resizing it with learned potentials"}, "values": {"unscreened_plasma_energy_of_free_electrons_eV": 7.04, "lowest_plasmon_eV": null, "interband_onset_eV": null, "reflectance_percent": {"450 nm": 62, "550 nm": 60, "633 nm": 58, "650 nm": 60}, "permittivity_at_633_nm": {"ε1": -5.8, "ε2": 16}, "dip_in_reflectance": {"wavelength_nm": 620, "reflectance_percent": 58}, "interband_ε2": {"0.5 eV": 51, "0.75 eV": 34, "1 eV": 26, "1.25 eV": 15, "1.5 eV": 14, "2 eV": 16, "3 eV": 11, "5 eV": 4.9}, "plasmonic_quality_−ε1/ε2_at_633_nm": 0.36, "colour_CIELAB": {"L*": 82, "a*": -2, "b*": -1, "C*": 2}, "sunlight_absorbed_by_an_opaque_piece_percent": 27, "daylight_through_a_10_nm_film_percent": 23, "absorption_of_a_small_sphere_in_water_um2_per_um3": {"400 to 700 nm": 17, "700 to 1350 nm": 3.8}, "mean_interband_ε2_from_800_to_2500_nm": 26}, "ground_state": {"method": "r²SCAN", "program": "dft", "energy_above_hull_meV_per_atom": 141, "magnetic_order": "ferromagnetic"}, "notes_on_the_results": {"notes": ["The mean ε₁ first rises through zero at 6.25 eV, but with an ε₂ of 4.6 that is too damped to count as a plasmon. With such a loss a zero counts only if its width is under a fifth of its energy, and this one's width is 4.25 eV. The mean ε has no plasmon up to 24 eV.", "Up to 8 eV, the mean ε₂ of the transitions between bands has a local peak of 18 at 2.2 eV. It is already over 1 at 0.3 eV, the lowest energy that is looked at, so no onset is given.", "The absorption of a small sphere of it in water has no strong, clear peak between 0.5 and 5 eV, but rises to 101 μm² per μm³ by 5 eV. The sphere's plasmon needs ε₁ near −3.5 and a small ε₂."]}, "run_times": {"this_property": ["r²SCAN single point with independent-particle optics (16 atoms, 500 k-points, 295 bands, k·p interpolation between the k-points, spin-polarised): 5.5 min on 4 vCPUs (AMD EPYC)."]}}